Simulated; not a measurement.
{"formula": "TiCoAl", "space_group": "P6_3/mmc", "property": "magnetic ground state among collinear orders", "method": {"name": "r²SCAN", "program": "dft", "known_error": "On metals of V to Ni other than oxides and halides in our tests, it told rightly whether a magnet has a net moment or is an antiferromagnet in 82 of 96, made strong magnets' net moments 14% too large on average, and gave moments to 13 of 22 that have no magnetic order. Its competing phases and elements may have used any of our builds. Put on one zero, their energies agreed within 0.13 meV per atom in nine of ten, but about one magnetic run in fifty ended in another state."}, "notes": ["The moments are spins alone, and a site's is that within a sphere whose radius is about 0.4 of its atom's shortest bond.", "r²SCAN puts the magnetic metals Cr, Fe and Co too low in energy beside many of their compounds, so one that has been made can seem unstable, most of all where that element is among its competing phases.", "Plain r²SCAN's moments in the antiferromagnetic metals that we tested were about right where the measured ones are large, but 1 to 2 μB too high where those are about 2 μB or less. Plain r²SCAN also gives moments, small or large, to many metals that have no magnetic order."], "caution": "Some of these results are doubtful; see the notes after them.", "structure": {"cell": {"a": 4.206, "c": 10.762}, "sites": [["Ti", "4f", "1/3", "2/3", 0.103], ["Co", "4f", "1/3", "2/3", 0.6385], ["Al", "2a", 0, 0, 0], ["Al", "2b", 0, 0, 0.25]], "relaxed_in": "r²SCAN", "starting_structure": "a calculated one from the Alexandria database"}, "values": {"magnetic_order": "antiferromagnetic", "kind_of_order_is_decided_in_this_method": true, "net_moment_μB_per_formula_unit": 0.0, "site_moments_μB": {"Ti": [0.35, -0.35], "Co": [1.27, -1.27]}, "list_of_orders": [{"order": "the ground state's order (spins opposed in all of the Co–Co pairs at 2.45 Å and all at 3.78 Å)", "energy_meV_per_magnetic_atom": -79}, {"order": "spins opposed in none of the Co–Co pairs at 2.45 Å and all at 3.78 Å (1.0 μB on Co)", "energy_meV_per_magnetic_atom": -22}, {"order": "spins opposed in none of the Co–Co pairs at 2.45 Å and 2/3 at 3.78 Å (0.9 μB on Co)", "energy_meV_per_magnetic_atom": -18.4}, {"order": "spins opposed in all of the Co–Co pairs at 2.45 Å and 2/3 at 3.78 Å (0.6 μB on Co)", "energy_meV_per_magnetic_atom": -5.5}, {"order": "no moments", "energy_meV_per_magnetic_atom": 0}]}, "ground_state": {"method": "r²SCAN", "program": "dft", "energy_above_hull_meV_per_atom": 77}, "notes_on_the_results": {"notes": ["By their coarse meshes of k-points, the list's energies can be several meV off.", "Spins are opposed in all of the Co–Co pairs at 2.40 Å. The spins form alternating (001) layers, 2.4 to 3.0 Å apart.", "This is the lowest state found from 11 collinear starts. The list's distances and energies, per Co, are from rougher runs with fewer k-points, on the structure relaxed from parallel spins. With the two compared states relaxed and with the full k-points, this state lies 98 meV per Co below the state without moments."]}}